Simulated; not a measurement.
{"formula": "BiSbS3", "space_group": "Pnma", "property": "point defect", "of": {"defect": "S vacancy", "site": ["S", "4c", 0.3216, 0.25, 0.2059]}, "method": {"name": "HSE06 supercell at one k-point, with the atoms held where r²SCAN+rVV10 left them after a search in PBEsol, and corrected for its size", "program": "VASP 6.6.1, with our DFT code for the band gap and the permittivities, and pydefect 0.10.1 for the correction", "known_error": "Seven anion vacancies' levels were 0.5 eV from measured ones on average."}, "notes": ["The remaining notes are on the crystal's structure and ground state.", "Without spin–orbit coupling, the gap in r²SCAN+rVV10 of a compound of Pb, Bi or Po can be far wider than the real one, as it is in PbTe and Bi₂Te₃.", "With spin–orbit coupling a gap in r²SCAN+rVV10 is usually too narrow, so it needn't be nearer the real one than the gap without."], "caution": "Some of these results are doubtful; see the notes after them.", "values": {"host_band_gap_eV": 1.86, "stable_charges": [2, 0], "further_charges_may_be_stable": true, "transition_levels": [{"charges": "+2/0", "above_valence_band_eV": 1.17, "below_conduction_band_eV": 0.69}]}, "structure": {"cell": {"a": 10.571, "b": 3.935, "c": 12.783}, "sites": [["Bi", "4c", 0.1668, 0.25, 0.0334], ["Sb", "4c", 0.0325, 0.25, 0.6404], ["S", "4c", 0.1383, 0.25, 0.4653], ["S", "4c", 0.3216, 0.25, 0.2059], ["S", "4c", 0.4641, 0.25, 0.6245]], "relaxed_in": "r²SCAN+rVV10", "starting_structure": "a calculated one from the Alexandria database"}, "ground_state": {"method": "r²SCAN+rVV10", "program": "our DFT code", "energy_above_hull_meV_per_atom": 25, "magnetic_order": "none"}, "notes_on_the_results": {"notes": ["Charges from +2 to 0 were calculated, in a supercell of 60 atoms whose images lie 10.6 Å apart. There, at one mean-value k-point, away from Γ, VASP relaxed nine defect structures with PBEsol, and then, with r²SCAN+rVV10, the best at each charge that the defect held. A relaxation stops, often at its first step in the second functional, once it is predicted to gain under 4 meV more in the first or 8 meV in the second, and that gain is counted. One that runs out of steps may have up to 50 meV left. The size correction (after Kumagai and Oba) uses a static permittivity taken as 18 to 64 by axis. In our DFT code's perturbation theory with r²SCAN a polar vibration is too near zero in frequency to fix the permittivity, and that vibration is taken as real and very soft. Of three sites it is on the one that is lowest at a charge of +2, by 0.12 and 0.17 eV in PBEsol. Its other charges were started only there, and on another site its levels may differ.", "VASP then ran HSE06 on four of the defect's structures and on the perfect cell, with the atoms held. Those are the states that were stable in r²SCAN or might become so, and the hybrid hasn't tested any other charge. The valence-band top is the perfect cell's highest level, moved by r²SCAN's step from its k-point to the true top, and the gap of 1.9 eV is HSE06's by our DFT code. These values leave out spin–orbit coupling, which narrows the ground state's gap by 0.43 eV.", "As the Fermi level rises through the gap, the defect's charge goes from +2 to 0. (+2/0) lies 1.17 eV above the valence-band top and 0.69 eV below the conduction-band bottom. It takes more than one electron at once (negative U), and there the charge +1 lies 0.30 eV higher. No negative state was found to be stable in the gap.", "Counting from the valence-band top, the study from r²SCAN+rVV10's energies, in the same gap, has (+2/0) at 1.08 eV.", "At a charge of +2, its 2 nearest Sb (at first 2.64 Å away) move about 0.2 Å outwards, and its nearest Bi (at first 2.75 Å away) moves about 0.5 Å outwards. At a charge of 0, its 2 nearest Sb (at first 2.64 Å away) move by up to 0.2 Å outwards and 0.3 Å inwards, and its nearest Bi (at first 2.75 Å away) moves about 0.35 Å inwards.", "No run was made at a negative charge, since the search stops where PBEsol shows no level of the defect's own for more electrons, so such a state isn't ruled out.", "The remaining notes are on the crystal's structure and ground state.", "Another structure of this formula, one from the Materials Project in space group Pnma too but with its atoms arranged differently, lies 23 meV per atom below the crystal."]}, "run_times": {"this_property": ["Our DFT code, r²SCAN single point, 2 runs (20 atoms): 12 s (20 k-points) and 29 s (84 k-points) on 4 vCPUs (AMD EPYC).", "Our DFT code, r²SCAN single point with band energies, 3 runs (20 atoms, 20 k-points): from 6 s (bands at 22 k-points) to 11 s (bands at 43 k-points) on 16 vCPUs (AMD EPYC), summing to 25 s.", "Our DFT code, HSE06 single point with band energies (20 atoms, 24 k-points, bands at 5 k-points): 99 s on 32 vCPUs (AMD EPYC).", "Our DFT code, r²SCAN single point with band energies (20 atoms, 48 k-points, bands at 4 k-points): 24 s on 4 vCPUs (Intel Xeon).", "Our DFT code, r²SCAN DFPT Γ-point phonons, permittivity and Born charges with their ground state (20 atoms, 32 k-points, further k-points of its own for the field's response): 3.5 min on 16 vCPUs (Intel Xeon).", "Our DFT code, r²SCAN DFPT Γ-point phonons with their ground state (20 atoms, 126 k-points): 2.6 min on 16 vCPUs (Intel Xeon).", "pydefect, finite-size charge corrections, 14 runs: 2 to 4 s each on 4 vCPUs, summing to 36 s.", "Its runs, timed or not, include those on the perfect crystal, and the semilocal search for the defect's structures."]}}